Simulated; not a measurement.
{"material": "amorphous Zn₅₇Si₂₂Sn₂₁ oxide", "family": "amorphous oxide semiconductors", "design": {"base": "Zn", "second": "Sn", "second_percent": 21, "third": "Si", "third_percent": 22, "fourth": null, "fourth_percent": 0}, "nominal_atomic_percent": {"O": 58.85, "Si": 9.05, "Sn": 8.64, "Zn": 23.46}, "method": "The learned potential PET-MAD-S 1.6 cooled 6 melts of about 100 atoms (starting temperature 3600 to 4000 K) at 80 to 89 K/ps, with its pressure corrected to DFT's, to 45% of their starting temperature, and then to 300 K in a few ps. r²SCAN+rVV10 then relaxed each glass's atoms and volume at 0 K. Springs kept the hot anions from pairing. So fast a quench leaves more disorder than a real glass has, and the composition may really crystallise or unmix. VASP then calculated the cells in r²SCAN+rVV10 at one k-point, without spin. A cell counts as relaxed if no force is over 0.15 eV/Å. A learned potential proposes how the ions follow a strain or a field, and directions in which it slides are pinned. That can leave one cell's modulus a fifth too high. The moduli are Voigt's averages, an upper bound. Neighbours are counted within 1.32 times the cation's usual distance to its three nearest anions, and their means are over the cations. The mean bond length averages each kind of bond's median. The formation energy is from the elements' crystals and molecules, whose runs had their own cutoff and k-meshes, with no correction. The electrons' responses are plain r²SCAN's. ε∞ is from our DFT code, by perturbation theory on a 3×3×3 mesh, with the cells as VASP had relaxed them. The ions' part of κ is VASP's, with Born charges from a finite field at one k-point. The spectrum is VASP's, of independent electrons on a 3×3×3 mesh, with the empty bands raised by HSE06's shift. Tauc's line is fitted where α is 30,000 to 200,000 per cm, and no gap is given where it ends well below the cells' lowest transitions. The index is at 633 nm, from our DFT code's ε∞, with that spectrum's dispersion.", "check_against_measurements": {"summary": "Against measurements on dense films and bulk glasses of oxides and oxynitrides, this method's mean error, and its root-mean-square error in a change, were: density 1% low and 5% (45 cases); Young's modulus 18% low and 21% (29 cases); index 1% high and 3% (34 cases); dielectric constant κ 3% low and 37% (76 cases); Tauc gap 13% low and 23% (31 cases, and 1 with no value). Over amorphous materials of all sorts, they were 1% high and 2% for 50 bond lengths, and 1% high and 13% for 53 coordination numbers. No formation energy or thermal conductivity was compared. Those cases had ε∞ from VASP's finite field at one k-point, so the index and κ with our DFT code's ε∞ haven't been compared with measurements.", "properties": {"density": {"bar": "met", "least_change_taken_as_resolved": "12%"}, "Young's modulus": {"bar": "missed, with an error in a change of 21% (23% among films), against a bar of 11% and 64% for predicting no change", "least_change_taken_as_resolved": "26%"}, "refractive index": {"bar": "missed, with an error in a change of 4.1% among films, against a bar of 3.5% and 19% for predicting no change", "least_change_taken_as_resolved": "7%"}, "dielectric constant κ": {"bar": "missed, with an error in a change of 37% (45% among films), against a bar of 15% and 90% for predicting no change", "least_change_taken_as_resolved": "57%"}, "mean bond length": {"bar": "missed, with an error in a change of 2.7% among films, against a bar of 2% and 22% for predicting no change", "least_change_taken_as_resolved": "4%"}, "mean coordination number": {"bar": "missed, with an error in a change of 13% (15% among films), against a bar of 10% and 69% for predicting no change", "least_change_taken_as_resolved": "17%"}}}, "density_g_per_cm3": {"mean": 5.103, "standard_error": 0.036, "cells": 6}, "youngs_modulus_gpa": {"mean": 96.772, "standard_error": 3.128, "cells": 6}, "refractive_index": {"mean": 1.921, "standard_error": 0.006, "cells": 4}, "static_dielectric_constant": {"mean": 11.187, "standard_error": 0.341, "cells": 4}, "mean_coordination": {"mean": 4.549, "standard_error": 0.023, "cells": 6}, "mean_bond_length_angstrom": {"mean": 1.939, "standard_error": 0.002, "cells": 6}, "formation_energy_ev_per_atom": {"mean": -2.001, "standard_error": 0.006, "cells": 6}, "reuss_lower_bound_on_youngs_modulus_gpa": 88.649, "neighbours": {"O": {"Si": {"number": 0.616, "median_distance_angstrom": 1.634}, "Sn": {"number": 0.832, "median_distance_angstrom": 2.054}, "Zn": {"number": 1.73, "median_distance_angstrom": 1.993}}, "Si": {"O": {"number": 4.019, "median_distance_angstrom": 1.634}}, "Sn": {"O": {"number": 5.635, "median_distance_angstrom": 2.054}}, "Zn": {"O": {"number": 4.35, "median_distance_angstrom": 1.993}}}, "notes_on_the_results": {"remarks": ["HSE06's highest filled and lowest empty levels at Γ, which may be a defect's, lie 3.09, 2.62, 2.83, 3.10 eV apart in the cells. It puts the six levels on each side of the gap 1.26 eV further apart, on average, than r²SCAN does.", "No Tauc gap is given, since the fitted line ends below the cells' lowest transitions.", "The cells' own indices are 1.934, 1.906, 1.921, 1.924, and those cells' mean density is 5.101 g/cm³."]}, "run_times": ["r²SCAN response to a field in our DFT code, 4 runs (97 to 102 atoms): 23 to 32 s each on one H100."]}